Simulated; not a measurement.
{"material": "PtBi₂ on 6H-SiC(0001)", "family": "contacts to silicon carbide", "design": {"semiconductor": "6H-SiC", "face": "(0001)", "contact": "PtBi2"}, "name": "PtBi₂ on 6H-SiC(0001)", "semiconductor": "6H-SiC", "semiconductor_face": "(0001)", "contact": "PtBi2", "contact_structure": "relaxed from COD 9012345", "contact_space_group": "Pa-3", "spin": "none, so any magnetic order is left out", "terminating_element": null, "segregated_element": null, "method": "Periodic cells of alternating semiconductor and contact, each with two interfaces and its own orientation of the contact, which takes the strain. The learned potential PET-MAD chose each cell's endings and arrangement. Our DFT code then relaxed all but the semiconductor's middle in r²SCAN (PAW, 480 eV). A barrier joins r²SCAN's Fermi level to the bulk's HSE06 band edges through the electrostatic potential in that middle, with spin–orbit coupling in the valence edge. It is the named face's, and the interface energy is the mean of that face's and the opposite one's. The interface energy is against the bulk semiconductor and the strained contact, whose strain energy is the learned potential's, at the chemical potentials given, which are in the middle of any range that is left free, and against the pure element for any added atoms. That with no reservoir has each cell at the potentials that favour it least, of those that the two crystals allow. A relaxation has settled once its forces are under 0.12 eV/Å and the next step promises under 0.03 eV, or once they are under 0.35 eV/Å and two steps have gained under 0.03 eV.", "check_against_measurements": {"summary": "This method failed its comparison with measurements on such contacts. Against 8 published barriers of cleanly laid or reacted contacts on bare 6H-SiC, it was 0.39 eV off (root mean square), and 0.18 eV too high on average. Seven more, on oxygen-covered 3C-SiC, were 0.71 eV too low. Over all 15, the difference between two contacts was 0.51 eV off, which is worse than the 0.41 eV of predicting none, and had the right sign in only 12 of 23 pairs that differ by 0.2 eV or more. Most compounds, and interface energies, are unchecked. The calculated gaps are 0.11 to 0.14 eV under the measured ones in Hara's thesis (Kyoto University). So these values are this method's, and aren't known to be a real contact's.", "properties": {}}, "notes": ["with one cell, the barrier is that of the arrangement found, and another search could give a different one", "on this polar face the barrier is rough, as the potential's slope in the semiconductor's middle is followed in a straight line to the face", "every interface is clean and at 0 K; the search lets the outer 3 to 4 Å of each crystal mix, which for a reactive metal can take up most or all of the contact, as that may be only 11 Å thick", "the search is short and can miss the lowest arrangement, and the barriers have no image lowering or band bending", "the k-mesh is shifted to leave out the zone's centre, so states at a band's very edge aren't sampled; a negative barrier means that the Fermi level lies in the band, and its size is rough", "VASP supplied the band edges' small steps from the k-mesh to the true extrema, and the spin–orbit shift", "the search could add or remove outer atoms, so the element that meets the contact needn't be the one that usually ends this face"], "electron_barrier_eV": 1.42, "hole_barrier_eV": 1.49, "hse06_band_gap_eV": 2.91, "interface_energy_J_per_m2": 1.34, "interface_energy_with_no_reservoir_J_per_m2": 1.84, "values_are": "means over the cells", "cells_without_a_result": 0, "barrier_standard_error_eV": 0.27, "barrier_standard_error_is": "from the 0.27 eV by which such a contact's cells usually scatter", "chemical_potentials_against_the_elements_eV": {"Si": -0.36, "C": -0.36, "Pt": -0.4, "Bi": -0.2}, "cells": [{"contact_face": "(111)", "contact_strains_percent": [-3.6, -3.6], "area_angstrom2": 73.8, "formula": "C72Bi27Pt18Si80", "electron_barrier_eV": 1.42, "hole_barrier_eV": 1.49, "interface_energy_J_per_m2": 1.34, "rough_electron_barrier_at_the_opposite_face_eV": 1.65, "k_mesh": [4, 4, 1], "largest_force_eV_per_angstrom": 0.118, "relaxation_settled": true, "thickest_mixed_layer_angstrom": 0.0, "contact_atoms": 45, "contact_atoms_over_3.6_angstrom_from_the_semiconductors": 28, "structure_from_the_learned_potential": {"lattice_angstrom": [[9.23, 0.0, 0.0], [-4.615, 7.993, 0.0], [-0.376, 1.529, 37.65]], "species": ["Bi", "Bi", "Bi", "Bi", "Bi", "Bi", "Bi", "Pt", "Pt", "Pt", "Pt", "Pt", "Si", "Si", "Si", "Si", "Si", "Si", "Si", "Si", "C", "C", "C", "C", "C", "C", "C", "C", "C", "Si", "Si", "Si", "Si", "Si", "Si", "Si", "Si", "Si", "C", "C", "C", "C", "C", "C", "C", "C", "C", "Si", "Si", "Si", "Si", "Si", "Si", "Si", "Si", "Si", "C", "C", "C", "C", "C", "C", "C", "C", "C", "Si", "Si", "Si", "Si", "Si", "Si", "Si", "Si", "Si", "C", "C", "C", "C", "C", "C", "C", "C", "C", "Si", "Si", "Si", "Si", "Si", "Si", "Si", "Si", "Si", "C", "C", "C", "C", "C", "C", "C", "C", "C", "Si", "Si", "Si", "Si", "Si", "Si", "Si", "Si", "Si", "C", "C", "C", "C", "C", "C", "C", "C", "C", "Si", "Si", "Si", "Si", "Si", "Si", "Si", "Si", "Si", "C", "C", "C", "C", "C", "C", "C", "C", "C", "Si", "Si", "Si", "Si", "Si", "Si", "Si", "Si", "Si", "C", "C", "C", "C", "C", "C", "C", "C", "C", "Si", "Si", "Si", "Si", "Si", "Si", "Si", "Si", "Si", "Pt", "Pt", "Pt", "Pt", "Pt", "Bi", "Bi", "Bi", "Bi", "Bi", "Bi", "Bi", "Bi", "Bi", "Bi", "Bi", "Pt", "Pt", "Pt", "Pt", "Bi", "Bi", "Bi", "Bi", "Bi", "Bi", "Bi", "Bi", "Pt", "Pt", "Pt", "Pt", "Bi"], "cartesian_positions_angstrom": [[4.095, 2.496, -13.979], [0.927, 0.14, -13.956], [-0.29, 6.598, -13.753], [6.734, 1.148, -13.248], [0.534, 3.142, -13.183], [-2.835, 4.924, -12.896], [2.654, 5.101, -12.131], [3.116, 0.041, -11.078], [0.097, 0.062, -11.117], [-1.424, 2.9, -11.108], [1.547, 7.542, -11.018], [4.414, 2.991, -11.028], [6.096, 1.728, -9.894], [-3.044, 6.797, -9.771], [2.748, 1.956, -9.753], [0.298, 1.969, -9.756], [-0.129, 6.709, -9.696], [3.296, 6.84, -9.686], [-1.447, 4.717, -9.676], [4.638, 4.804, -9.632], [6.139, 1.757, -7.974], [3.055, 1.792, -7.885], [0.011, 1.794, -7.886], [-3.072, 7.094, -7.885], [-0.019, 7.079, -7.857], [3.096, 7.099, -7.847], [-1.546, 4.442, -7.824], [4.629, 4.457, -7.804], [1.538, 4.45, -7.783], [4.61, 2.661, -7.283], [7.682, 2.654, -7.286], [1.532, 7.979, -7.289], [3.072, 0.006, -7.261], [3.035, 5.304, -7.22], [0.013, 0.012, -7.252], [1.534, 2.727, -7.226], [0.038, 5.295, -7.211], [-3.068, 5.334, -7.181], [0.004, 0.005, -5.355], [7.684, 2.656, -5.372], [6.156, 5.334, -5.313], [-1.54, 7.998, -5.36], [1.536, 2.657, -5.324], [-0.01, 5.33, -5.314], [1.536, 7.994, -5.375], [4.615, 2.659, -5.37], [3.083, 5.332, -5.318], [3.078, 7.105, -4.726], [6.15, 1.773, -4.732], [4.612, 4.439, -4.717], [-3.075, 7.113, -4.716], [0.0, 1.777, -4.723], [-1.537, 4.436, -4.714], [-0.002, 7.104, -4.726], [3.074, 1.776, -4.724], [1.538, 4.441, -4.719], [3.077, 7.105, -2.831], [6.153, 1.776, -2.831], [4.615, 4.441, -2.831], [-3.077, 7.105, -2.831], [0.0, 1.776, -2.831], [-1.538, 4.441, -2.831], [0.0, 7.105, -2.831], [3.077, 1.776, -2.831], [1.538, 4.441, -2.831], [1.538, 6.217, -2.204], [4.615, 0.888, -2.204], [3.077, 3.553, -2.204], [4.615, 6.217, -2.204], [7.692, 0.888, -2.204], [6.153, 3.553, -2.204], [-1.538, 6.217, -2.204], [1.538, 0.888, -2.204], [0.0, 3.553, -2.204], [1.538, 6.217, -0.317], [4.615, 0.888, -0.317], [3.077, 3.553, -0.317], [4.615, 6.217, -0.317], [7.692, 0.888, -0.317], [6.153, 3.553, -0.317], [-1.538, 6.217, -0.317], [1.538, 0.888, -0.317], [0.0, 3.553, -0.317], [0.0, 0.0, 0.314], [7.692, 2.664, 0.314], [6.153, 5.329, 0.314], [-1.538, 7.993, 0.314], [1.538, 2.664, 0.314], [0.0, 5.329, 0.314], [1.538, 7.993, 0.314], [4.615, 2.664, 0.314], [3.077, 5.329, 0.314], [0.0, 0.0, 2.206], [7.692, 2.664, 2.206], [6.153, 5.329, 2.206], [-1.538, 7.993, 2.206], [1.538, 2.664, 2.206], [0.0, 5.329, 2.206], [1.538, 7.993, 2.206], [4.615, 2.664, 2.206], [3.077, 5.329, 2.206], [1.538, 6.217, 2.831], [4.615, 0.888, 2.831], [3.077, 3.553, 2.831], [4.615, 6.217, 2.831], [7.692, 0.888, 2.831], [6.153, 3.553, 2.831], [-1.538, 6.217, 2.831], [1.538, 0.888, 2.831], [0.0, 3.553, 2.831], [1.54, 6.219, 4.72], [4.614, 0.889, 4.719], [3.076, 3.553, 4.72], [4.615, 6.217, 4.72], [7.691, 0.889, 4.72], [6.153, 3.553, 4.719], [-1.538, 6.218, 4.719], [1.538, 0.888, 4.719], [0.001, 3.554, 4.719], [3.078, 7.107, 5.35], [6.152, 1.777, 5.35], [4.615, 4.44, 5.347], [-3.077, 7.105, 5.348], [-0.0, 1.777, 5.344], [-1.539, 4.442, 5.346], [0.001, 7.106, 5.346], [3.076, 1.776, 5.348], [1.539, 4.443, 5.35], [-0.001, 1.779, 7.23], [-1.54, 4.444, 7.233], [0.0, 7.106, 7.232], [-3.075, 7.103, 7.237], [4.615, 4.44, 7.234], [3.072, 1.775, 7.237], [1.539, 4.446, 7.242], [3.082, 7.11, 7.243], [6.15, 1.777, 7.244], [1.532, 2.663, 7.863], [3.086, 5.331, 7.867], [-1.534, 2.67, 7.865], [-0.008, 5.335, 7.868], [1.535, 7.988, 7.868], [0.01, 0.01, 7.873], [4.606, 2.669, 7.869], [-1.536, 7.989, 7.869], [6.151, 5.325, 7.874], [1.526, 2.668, 9.757], [6.148, 5.317, 9.764], [-1.539, 2.67, 9.755], [-0.015, 5.339, 9.759], [-1.535, 7.984, 9.759], [0.022, 0.023, 9.77], [3.092, 5.336, 9.766], [4.591, 2.666, 9.77], [1.539, 7.983, 9.772], [6.146, 1.778, 10.332], [1.536, 4.455, 10.328], [3.102, 7.118, 10.37], [3.053, 1.764, 10.38], [-3.069, 7.093, 10.409], [-1.544, 4.44, 10.44], [-0.01, 1.798, 10.472], [-0.001, 7.105, 10.473], [4.62, 4.441, 10.484], [-2.93, 6.795, 12.7], [-1.569, 4.435, 12.766], [-0.13, 7.058, 12.797], [-0.128, 1.999, 12.811], [4.736, 4.458, 12.816], [1.362, 4.578, 12.987], [6.085, 1.956, 12.997], [3.553, 7.219, 13.031], [2.709, 1.391, 13.072], [-1.094, 6.175, 15.376], [-0.65, 2.716, 15.554], [4.618, 4.574, 15.609], [-4.198, 7.51, 16.455], [1.746, 5.353, 16.562], [6.087, 1.16, 16.491], [2.798, 1.933, 17.117], [-1.869, 7.289, 17.957], [0.59, 3.321, 18.033], [2.802, 7.345, 18.115], [5.074, 3.244, 18.043], [-1.831, 4.593, 18.438], [0.443, 7.215, 19.509], [8.574, 1.359, 19.532], [4.02, 5.343, 19.578], [5.079, 2.018, 20.541], [1.775, -0.069, 20.533], [1.588, 3.916, 20.57], [-1.848, 4.646, 21.496], [7.504, 1.971, 22.008], [5.107, 5.95, 22.119], [2.812, 1.946, 22.11], [0.392, 6.045, 22.046], [2.769, 7.297, 22.538]]}, "structure_relaxed_in_r2scan": {"lattice_angstrom": [[9.23, 0.0, 0.0], [-4.615, 7.993, 0.0], [-0.372, 1.512, 37.673]], "species": ["Bi", "Bi", "Bi", "Bi", "Bi", "Bi", "Bi", "Pt", "Pt", "Pt", "Pt", "Pt", "Si", "Si", "Si", "Si", "Si", "Si", "Si", "Si", "C", "C", "C", "C", "C", "C", "C", "C", "C", "Si", "Si", "Si", "Si", "Si", "Si", "Si", "Si", "Si", "C", "C", "C", "C", "C", "C", "C", "C", "C", "Si", "Si", "Si", "Si", "Si", "Si", "Si", "Si", "Si", "C", "C", "C", "C", "C", "C", "C", "C", "C", "Si", "Si", "Si", "Si", "Si", "Si", "Si", "Si", "Si", "C", "C", "C", "C", "C", "C", "C", "C", "C", "Si", "Si", "Si", "Si", "Si", "Si", "Si", "Si", "Si", "C", "C", "C", "C", "C", "C", "C", "C", "C", "Si", "Si", "Si", "Si", "Si", "Si", "Si", "Si", "Si", "C", "C", "C", "C", "C", "C", "C", "C", "C", "Si", "Si", "Si", "Si", "Si", "Si", "Si", "Si", "Si", "C", "C", "C", "C", "C", "C", "C", "C", "C", "Si", "Si", "Si", "Si", "Si", "Si", "Si", "Si", "Si", "C", "C", "C", "C", "C", "C", "C", "C", "C", "Si", "Si", "Si", "Si", "Si", "Si", "Si", "Si", "Si", "Pt", "Pt", "Pt", "Pt", "Pt", "Bi", "Bi", "Bi", "Bi", "Bi", "Bi", "Bi", "Bi", "Bi", "Bi", "Bi", "Pt", "Pt", "Pt", "Pt", "Bi", "Bi", "Bi", "Bi", "Bi", "Bi", "Bi", "Bi", "Pt", "Pt", "Pt", "Pt", "Bi"], "cartesian_positions_angstrom": [[4.135, 2.478, -13.936], [0.931, 0.209, -13.932], [-0.332, 6.621, -13.73], [6.756, 1.158, -13.242], [0.552, 3.176, -13.22], [-2.89, 4.927, -12.846], [2.627, 5.126, -12.138], [3.115, 0.038, -11.064], [0.101, 0.037, -11.113], [-1.386, 2.908, -11.132], [1.543, 7.575, -11.018], [4.378, 3.017, -11.027], [6.088, 1.774, -9.905], [-3.039, 6.761, -9.761], [2.755, 1.931, -9.732], [0.304, 1.932, -9.747], [-0.119, 6.722, -9.684], [3.282, 6.844, -9.67], [-1.375, 4.704, -9.667], [4.561, 4.814, -9.608], [6.137, 1.768, -7.991], [3.056, 1.782, -7.88], [0.015, 1.784, -7.889], [-3.072, 7.082, -7.878], [-0.019, 7.078, -7.856], [3.096, 7.1, -7.841], [-1.54, 4.439, -7.83], [4.624, 4.456, -7.796], [1.542, 4.442, -7.794], [4.608, 2.66, -7.28], [7.686, 2.649, -7.29], [1.532, 7.988, -7.294], [3.069, -0.001, -7.255], [3.036, 5.307, -7.202], [0.016, 0.006, -7.249], [1.536, 2.714, -7.221], [0.042, 5.295, -7.202], [-3.067, 5.328, -7.176], [0.007, 0.001, -5.355], [7.685, 2.654, -5.376], [6.157, 5.331, -5.313], [-1.542, 7.995, -5.357], [1.537, 2.655, -5.326], [-0.007, 5.329, -5.314], [1.536, 7.994, -5.382], [4.617, 2.658, -5.371], [3.08, 5.333, -5.313], [3.078, 7.108, -4.724], [6.15, 1.77, -4.731], [4.612, 4.437, -4.714], [-3.074, 7.11, -4.712], [0.0, 1.774, -4.722], [-1.536, 4.434, -4.713], [-0.002, 7.106, -4.723], [3.075, 1.774, -4.721], [1.538, 4.438, -4.711], [3.077, 7.105, -2.831], [6.153, 1.776, -2.831], [4.615, 4.441, -2.831], [-3.077, 7.105, -2.831], [0.0, 1.776, -2.831], [-1.538, 4.441, -2.831], [0.0, 7.105, -2.831], [3.077, 1.776, -2.831], [1.538, 4.441, -2.831], [1.538, 6.217, -2.204], [4.615, 0.888, -2.204], [3.077, 3.553, -2.204], [4.615, 6.217, -2.204], [7.692, 0.888, -2.204], [6.153, 3.553, -2.204], [-1.538, 6.217, -2.204], [1.538, 0.888, -2.204], [0.0, 3.553, -2.204], [1.538, 6.217, -0.317], [4.615, 0.888, -0.317], [3.077, 3.553, -0.317], [4.615, 6.217, -0.317], [7.692, 0.888, -0.317], [6.153, 3.553, -0.317], [-1.538, 6.217, -0.317], [1.538, 0.888, -0.317], [0.0, 3.553, -0.317], [0.0, 0.0, 0.314], [7.692, 2.664, 0.314], [6.153, 5.329, 0.314], [-1.538, 7.993, 0.314], [1.538, 2.664, 0.314], [0.0, 5.329, 0.314], [1.538, 7.993, 0.314], [4.615, 2.664, 0.314], [3.077, 5.329, 0.314], [0.0, 0.0, 2.206], [7.692, 2.664, 2.206], [6.153, 5.329, 2.206], [-1.538, 7.993, 2.206], [1.538, 2.664, 2.206], [0.0, 5.329, 2.206], [1.538, 7.993, 2.206], [4.615, 2.664, 2.206], [3.077, 5.329, 2.206], [1.538, 6.217, 2.831], [4.615, 0.888, 2.831], [3.077, 3.553, 2.831], [4.615, 6.217, 2.831], [7.692, 0.888, 2.831], [6.153, 3.553, 2.831], [-1.538, 6.217, 2.831], [1.538, 0.888, 2.831], [0.0, 3.553, 2.831], [1.541, 6.219, 4.721], [4.614, 0.89, 4.719], [3.077, 3.555, 4.72], [4.616, 6.217, 4.72], [7.691, 0.89, 4.721], [6.153, 3.552, 4.72], [-1.536, 6.219, 4.718], [1.539, 0.889, 4.718], [0.003, 3.554, 4.719], [3.08, 7.107, 5.347], [6.151, 1.776, 5.346], [4.616, 4.441, 5.346], [-3.075, 7.106, 5.344], [0.001, 1.777, 5.343], [-1.537, 4.442, 5.34], [0.003, 7.108, 5.342], [3.075, 1.778, 5.344], [1.54, 4.444, 5.348], [0.0, 1.779, 7.23], [-1.537, 4.441, 7.225], [0.005, 7.11, 7.231], [-3.072, 7.106, 7.233], [4.618, 4.442, 7.236], [3.072, 1.778, 7.235], [1.541, 4.449, 7.242], [3.087, 7.109, 7.242], [6.149, 1.777, 7.242], [1.531, 2.668, 7.864], [3.088, 5.332, 7.872], [-1.535, 2.667, 7.856], [-0.008, 5.338, 7.86], [1.542, 7.989, 7.865], [0.014, 0.01, 7.869], [4.605, 2.669, 7.867], [-1.533, 7.993, 7.861], [6.158, 5.328, 7.861], [1.52, 2.676, 9.764], [6.16, 5.322, 9.756], [-1.54, 2.668, 9.749], [-0.012, 5.344, 9.756], [-1.528, 7.992, 9.757], [0.03, 0.019, 9.771], [3.096, 5.334, 9.783], [4.594, 2.668, 9.776], [1.549, 7.985, 9.778], [6.148, 1.78, 10.323], [1.533, 4.459, 10.332], [3.112, 7.118, 10.366], [3.048, 1.773, 10.372], [-3.057, 7.094, 10.392], [-1.537, 4.436, 10.4], [-0.014, 1.794, 10.456], [0.006, 7.11, 10.444], [4.637, 4.441, 10.459], [-2.865, 6.802, 12.695], [-1.571, 4.433, 12.733], [-0.117, 7.124, 12.781], [-0.176, 1.992, 12.808], [4.806, 4.484, 12.802], [1.234, 4.584, 12.977], [6.063, 1.962, 12.978], [3.642, 7.24, 13.022], [2.651, 1.443, 13.048], [-1.158, 6.175, 15.364], [-0.507, 2.483, 15.649], [4.438, 4.438, 15.604], [-4.196, 7.411, 16.407], [1.659, 5.36, 16.608], [6.088, 1.184, 16.463], [2.767, 1.931, 17.296], [-1.856, 7.271, 17.957], [0.548, 3.314, 18.114], [2.798, 7.374, 18.097], [5.052, 3.256, 18.07], [-1.861, 4.588, 18.361], [0.449, 7.23, 19.533], [8.59, 1.315, 19.589], [4.038, 5.387, 19.588], [5.059, 2.027, 20.555], [1.81, -0.062, 20.58], [1.626, 3.938, 20.586], [-1.852, 4.642, 21.46], [7.504, 1.972, 22.057], [5.112, 5.92, 22.175], [2.802, 1.962, 22.167], [0.38, 6.049, 22.054], [2.769, 7.276, 22.555]]}}], "notes_on_the_results": {"notes": ["the search could add or remove atoms at the chemical potentials given, as if from a reservoir, and the interface energy includes what that gained; had the two crystals been their only source, with pure elements left over, the same cells would give 1.84 J/m², or less if those elements reacted in turn"]}, "run_times": ["structure search with the learned potential PET-MAD (197 atoms): 994 s on 16 vCPUs (AMD EPYC).", "r²SCAN relaxation in our DFT code (197 atoms): 137 s on 16 vCPUs (Intel Xeon).", "r²SCAN single point in our DFT code (197 atoms): 843 s on 16 vCPUs (Intel Xeon)."]}